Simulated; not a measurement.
{"formula": "AgPdPtF6", "space_group": "P4_2nm", "property": "electric field gradients and quadrupole couplings", "method": {"name": "r²SCAN", "program": "dft", "known_error": "In our tests on 74 crystals, none a known magnet or with a U, 83 quadrupole couplings lay typically 10% from the measured ones, but small ones can be far off, and in four salts with nearly degenerate d orbitals Fe's Mössbauer splittings were mostly 1.6 to 3 times too large."}, "notes": ["The gradients are for atoms at rest. Vzz is the tensor's principal value of largest size. A site's number counts its element's sites in the structure's order.", "Spin–orbit coupling is left out, which can move the gradients at and beside Pt. In our tests it moved some heavy elements' by next to nothing, and Bi's in Bi₂Se₃ by over half.", "The gradients are those of the magnetic state, whose order, uneven filling of the orbitals or slight distortion can give a site a gradient or an asymmetry that the structure's symmetry forbids. Where it makes a site's atoms differ, the largest is given.", "The remaining notes are on the crystal's structure and ground state.", "r²SCAN can choose the wrong magnetic order, or give one to a crystal that really has none."], "caution": "Some of these results are doubtful; see the notes after them.", "structure": {"cell": {"a": 5.021, "c": 10.644}, "sites": [["Ag", "2a", 0, 0, 0], ["Pd", "2a", 0, 0, 0.3272], ["Pt", "2a", 0, 0, 0.6682], ["F", "4c", 0.1746, 0.1746, 0.5231], ["F", "4c", 0.1875, 0.1875, 0.8102], ["F", "4c", 0.2224, 0.2224, 0.1702]], "relaxed_in": "r²SCAN", "starting_structure": "a calculated one from the Alexandria database"}, "values": {"sites": {"Ag": {"Vzz_1e21_V_per_m2": 2.34, "asymmetry": 0.35, "Vzz_axis": "at right angles to c"}, "Pd": {"Vzz_1e21_V_per_m2": null}, "Pt": {"Vzz_1e21_V_per_m2": null}, "F1": {"Vzz_1e21_V_per_m2": 20.5, "asymmetry": 0.33}, "F2": {"Vzz_1e21_V_per_m2": 18.4, "asymmetry": 0.45}, "F3": {"Vzz_1e21_V_per_m2": 20.6, "asymmetry": 0.31}}}, "ground_state": {"method": "r²SCAN", "program": "dft", "energy_above_hull_meV_per_atom": 111, "magnetic_order": "ferromagnetic"}, "notes_on_the_results": {"notes": ["In 10²¹ V/m², Vzz comes out as +19.6 (asymmetry 0.23) at Pd and +5.6 (asymmetry 0.46) at Pt. That isn't given as a value, since it's what is left of large parts that cancel, on which our codes have disagreed.", "By Löwdin's projections, Ag's d orbitals hold 9.90 electrons, and dxy + dx²−y² − (dxz + dyz)/2 − dz² is −0.03, with z along the axis of Vzz. These counts move charge from anions to cations, so they compare only between sites with like neighbours, and to about 0.03 electron. A positive imbalance makes Vzz more positive, but uneven p orbitals, which aren't counted, often outweigh it.", "The remaining notes are on the crystal's structure and ground state.", "Without a U, the gap in r²SCAN of a compound with moments on an open d shell can be several times too narrow."]}, "run_times": {"this_property": ["r²SCAN single point with electric field gradients (18 atoms, 144 k-points, spin-polarised): 97 s on 4 vCPUs (AMD EPYC).", "r²SCAN single point (18 atoms, 144 k-points, spin-polarised): 2.0 min on 4 vCPUs (AMD EPYC).", "Together these used 15 vCPU-minutes."]}}